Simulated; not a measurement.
{"formula": "NiVO4", "space_group": "Imma", "property": "Bader charges", "method": {"name": "r²SCAN+U (U = 2.4 eV on Ni and 1 eV on V), with Bader's analysis of the density", "program": "our DFT code", "known_error": "In our tests on over 100 crystals, our DFT code's and VASP's mean charges of an element differed by 0.01 e in the median, and by about 0.3 e at most, in perchlorates, where our DFT code's match a calculation with all the electrons."}, "notes": ["A Bader charge is not an oxidation state: in a salt it's usually smaller, and in an alloy it also counts how the atoms share the space.", "Our own script averages the atoms' charges, and gives any maximum of the density on a bond between two like atoms of a non-metal or metalloid to those atoms.", "The remaining notes are on the crystal's structure and ground state.", "In our tests on oxides, the gap in r²SCAN with a U missed measured ones by 0.5 eV on average, and was about as often too wide as too narrow.", "r²SCAN+U can choose the wrong magnetic order, or give one to a crystal that really has none."], "structure": {"cell": {"a": 5.715, "b": 6.108, "c": 6.813}, "sites": [["Ni", "4c", 0.25, 0.25, 0.25], ["V", "4e", 0, 0.25, 0.7084], ["O", "8h", 0, 0.052, 0.2369], ["O", "8i", 0.2365, 0.25, 0.5621]], "relaxed_in": "r²SCAN+U (U = 2.4 eV on Ni and 1 eV on V)", "starting_structure": "a calculated one from the Alexandria database"}, "values": {"mean_charges_e": {"Ni": 1.55, "V": 2.33, "O": -0.97}, "mean_basin_volumes_Å3": {"Ni": 7.6, "V": 6.4, "O": 11.4}}, "ground_state": {"method": "r²SCAN+U", "program": "our DFT code", "energy_above_hull_meV_per_atom": 128, "magnetic_order": "antiferromagnetic"}, "run_times": {"this_property": ["Our DFT code, r²SCAN+U single point with Bader charges (24 atoms, 192 k-points, spin-polarised): 46 s on 16 vCPUs (Intel Xeon)."]}}